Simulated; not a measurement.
{"formula": "NbS2", "space_group": "Cmcm", "property": "magnetic ground state among collinear orders", "method": {"name": "r²SCAN+rVV10", "program": "dft", "known_error": "On insulators without a U in our tests, it told rightly whether a magnet has a net moment or is an antiferromagnet in 124 of 135, missed measured ordered moments by 0.4 μB on average, and gave an order to 9 of 22 that really have none. Its competing phases and elements may have used any of our builds. Put on one zero, their energies agreed within 0.13 meV per atom in nine of ten, but about one magnetic run in fifty ended in another state."}, "notes": ["The moments are spins alone, and a site's is that within a sphere whose radius is about 0.4 of its atom's shortest bond.", "A crystal with this formula and space group has been made, but this one began from another, predicted structure, and needn't have the same arrangement of atoms.", "The crystal's structure is within 0.1 Å of space group P6_3/mmc."], "caution": "Some of these results are doubtful; see the notes after them.", "values": {"magnetic_order": "antiferromagnetic", "kind_of_order_is_decided_in_this_method": false, "net_moment_μB_per_formula_unit": 0.0, "site_moments_μB": {"Nb": [0.43, -0.43, 0.11, -0.11]}, "list_of_orders_from_another_structure_or_filling": [{"order": "parallel spins (0.4 μB on Nb)", "energy_meV_per_magnetic_atom": 0}, {"order": "spins opposed in none of the Nb–Nb pairs at 5.79 Å and half at 6.37 Å (0.4 μB on Nb)", "energy_meV_per_magnetic_atom": 6.7}, {"order": "spins opposed in none of the Nb–Nb pairs at 5.79 Å and all at 6.37 Å (0.4 μB on Nb)", "energy_meV_per_magnetic_atom": 7.5}]}, "structure": {"cell": {"a": 3.337, "b": 5.793, "c": 12.149}, "sites": [["Nb", "4c", 0, 0.0026, 0.25], ["S", "8f", 0, 0.3341, 0.1217]], "relaxed_in": "r²SCAN+rVV10", "starting_structure": "a calculated one from the Alexandria database"}, "ground_state": {"method": "r²SCAN+rVV10", "program": "dft", "energy_above_hull_meV_per_atom": 0}, "notes_on_the_results": {"notes": ["By their coarse meshes of k-points, the list's energies can be several meV off.", "The runs in the list of orders had another structure, spin state or filling of the orbitals than the ground state, so their energies don't measure the coupling of its spins.", "The crystal's relaxation began in space group P6_3/mmc with 6 atoms in the primitive cell, and didn't keep that symmetry.", "The magnetic order is undecided, since the lowest states are too close to rank with confidence. One of them has a net moment of 0.8 μB per formula unit, and the values are for another. Spins are parallel out to 3.34 Å, and opposed in all of the Nb–Nb pairs at 5.79 Å and in none at 6.07 Å. The spins form alternating (010) layers, 5.8 Å apart. In the usual hexagonal axes of the undistorted crystal, they are (100) layers. DFT often gives a metal weak moments that the real one lacks, so this one's may not be real.", "This is the lowest state found from 20 collinear starts. The list's distances and energies, per magnetic atom, are from rougher runs with fewer k-points, on one structure from earlier in the search, far from the final one. The order that ends lowest has all at 5.79 Å and none at 6.37 Å opposed. With the two compared states relaxed and with the full k-points, this state lies 3.2 meV per magnetic atom below parallel spins. The atoms that count as magnetic here are half of the Nb.", "Parallel spins gain 171 meV per magnetic atom by a distortion that changes the crystal's symmetry, to which an opposed order led, and the comparison allows for that.", "Calculated moments can open a gap as narrow as this crystal's in one that is really a metal, as r²SCAN's do in TaSe₂, though a real gap may also be wider."]}}